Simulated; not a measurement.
{"formula": "K5AsS4Br2", "space_group": "Amm2", "property": "electric field gradients and quadrupole couplings", "method": {"name": "r²SCAN+rVV10", "program": "dft", "known_error": "In our tests on 74 crystals, 83 quadrupole couplings of various elements lay typically 10% from the measured ones, and within 25% four times in five, though small ones can be far off."}, "notes": ["The gradients are for atoms at rest. Vzz is the tensor's principal value of largest size. A coupling is the size of eQVzz/h, for the isotope's tabulated quadrupole moment Q (Stone, IAEA, INDC(NDS)-0833, 2021). A site's number counts its element's sites in the structure's order.", "The remaining notes are on the crystal's structure and ground state.", "The gap in r²SCAN+rVV10 is typically 20 to 30% too narrow, by our tests."], "values": {"sites": {"K1": {"Vzz_1e21_V_per_m2": 1.29, "asymmetry": 0.04, "isotope": "39K", "quadrupole_coupling_size_MHz": 1.88, "highest_NQR_line_MHz": 0.942}, "K2": {"Vzz_1e21_V_per_m2": 2.02, "asymmetry": 0.66, "isotope": "39K", "quadrupole_coupling_size_MHz": 2.95, "highest_NQR_line_MHz": 1.58}, "As": {"Vzz_1e21_V_per_m2": 1.36, "asymmetry": 0.23, "isotope": "75As", "quadrupole_coupling_size_MHz": 10.2, "highest_NQR_line_MHz": 5.16}, "S1": {"Vzz_1e21_V_per_m2": 22.0, "asymmetry": 0.05, "isotope": "33S", "quadrupole_coupling_size_MHz": 37.0, "highest_NQR_line_MHz": 18.5}, "S2": {"Vzz_1e21_V_per_m2": 22.3, "asymmetry": 0.06, "isotope": "33S", "quadrupole_coupling_size_MHz": 37.5, "highest_NQR_line_MHz": 18.7}, "Br": {"Vzz_1e21_V_per_m2": -5.43, "asymmetry": 0.06, "Vzz_axis": "along c", "isotope": "79Br", "quadrupole_coupling_size_MHz": 40.5, "highest_NQR_line_MHz": 20.3}}}, "structure": {"cell": {"a": 9.571, "b": 10.552, "c": 7.639}, "sites": [["K", "2a", 0, 0, 0], ["K", "8f", 0.2682, 0.1937, 0.4712], ["As", "2b", 0.5, 0, 0.9452], ["S", "4c", 0.3147, 0, 0.1111], ["S", "4e", 0.5, 0.1644, 0.7738], ["Br", "4d", 0, 0.2285, 0.7247]], "relaxed_in": "r²SCAN+rVV10", "starting_structure": "a calculated one from the Alexandria database"}, "ground_state": {"method": "r²SCAN+rVV10", "program": "dft", "energy_above_hull_meV_per_atom": 62, "magnetic_order": "none"}, "notes_on_the_results": {"notes": ["Among the atoms of Br, Vzz lies along 2 different directions.", "By Löwdin's projections, Br's p orbital along the axis of Vzz holds 1.94 electrons, and the two across it 1.93 each on average. These counts move charge from anions to cations, so they compare only between sites with like neighbours, and to about 0.03 electron. In our tests an imbalance of under 0.2 electron followed the gradient poorly."]}, "run_times": {"this_property": ["r²SCAN+rVV10 single point with electric field gradients (12 atoms, 108 k-points): 61 s on 4 vCPUs (Intel Xeon).", "r²SCAN+rVV10 single point (12 atoms, 108 k-points): 86 s on 4 vCPUs (Intel Xeon).", "Together these used 9.8 vCPU-minutes."]}}